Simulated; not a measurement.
{"formula": "NiF3", "space_group": "P2/m", "property": "magnetic ordering temperature, exchange couplings and magnons", "method": {"name": "r²SCAN+U+rVV10 (U = 2.4 eV on Ni) fit to collinear orders' energies, with a classical Monte Carlo", "program": "The DFT code and UppASD 6.0.2", "known_error": "On oxides and fluorides with a U it was mostly too low, and came within a quarter of the measured ordering temperature for 7 of 9 in our first test but only 1 of 11 in a second, where it gave 0.1 to 2 times the measured one, and it was far too high for a ferromagnetic iodide."}, "notes": ["These values belong to the calculated collinear order, which may well not be the real one, and another order would have others.", "The couplings are from the energies of collinear orders, with the relaxed crystal held. 33 runs were made, in cells of up to 32 atoms. The k-meshes have 24 to 90 points.", "The Curie–Weiss temperature is much rougher than an ordering temperature, and can have the wrong sign where couplings compete.", "A coupling's neighbours are the number of such pairs that an atom of its first site has, on average.", "With the same couplings, quantum spins S would have mean-field and Curie–Weiss temperatures (S + 1)/S times as large as these classical ones.", "With a U the couplings and magnons may still be too strong. Classical spins order too low, which can hide that in the temperature.", "An element's sites are numbered as they come in the structure.", "The remaining notes are on the crystal's structure and ground state.", "In our tests on five chlorides and bromides, the gap in r²SCAN with a U was up to 1.5 eV too narrow. We have tested no fluoride, whose gap may be several eV too narrow.", "r²SCAN+U+rVV10 can choose the wrong magnetic order, or give one to a crystal that really has none."], "caution": "Some of these results are doubtful; see the notes after them.", "structure": {"cell": {"a": 5.281, "b": 3.059, "c": 6.763, "beta": 104.98}, "sites": [["Ni", "1a", 0, 0, 0], ["Ni", "1e", 0.5, 0.5, 0], ["F", "2m", 0.1318, 0, 0.4983], ["F", "2m", 0.3841, 0, 0.1512], ["F", "2n", 0.1184, 0.5, 0.8528]], "relaxed_in": "r²SCAN+U+rVV10 (U = 2.4 eV on Ni)", "starting_structure": "a calculated one from the Materials Project"}, "values": {"curie_temperature_K": 6.2, "mean_field_temperature_K": 16, "curie_weiss_temperature_K": 16, "model_keeps_the_order": true, "magnon_bandwidth_meV": 6.6, "mean_spins_with_what_they_induce_μB": {"Ni2": 2.0, "Ni1": 2.0}, "chief_couplings": [{"pair": "Ni2–Ni1", "distance_Å": 3.05, "neighbours": 4, "J_meV": 0.8}, {"pair": "Ni2–Ni1", "distance_Å": 5.29, "neighbours": 4, "J_meV": 0.01}, {"pair": "Ni2–Ni1", "distance_Å": 6.77, "neighbours": 4, "J_meV": 0.0}, {"pair": "Ni2–Ni2", "distance_Å": 3.06, "neighbours": 2, "J_meV": 0.82}, {"pair": "Ni2–Ni2", "distance_Å": 5.28, "neighbours": 2, "J_meV": 0.01}, {"pair": "Ni2–Ni2", "distance_Å": 6.1, "neighbours": 4, "J_meV": -0.08}, {"pair": "Ni2–Ni2", "distance_Å": 6.12, "neighbours": 2, "J_meV": -0.09}, {"pair": "Ni1–Ni1", "distance_Å": 3.06, "neighbours": 2, "J_meV": 0.66}, {"pair": "Ni1–Ni1", "distance_Å": 5.28, "neighbours": 2, "J_meV": 0.01}, {"pair": "Ni1–Ni1", "distance_Å": 6.1, "neighbours": 4, "J_meV": -0.08}, {"pair": "Ni1–Ni1", "distance_Å": 6.12, "neighbours": 2, "J_meV": -0.08}]}, "ground_state": {"method": "r²SCAN+U+rVV10", "program": "dft", "energy_above_hull_meV_per_atom": 202, "magnetic_order": "ferromagnetic", "kind_of_order_is_decided_in_this_method": false}, "notes_on_the_results": {"notes": ["They are fitted to E = −Σ J e·e over pairs of unit vectors, so a positive J favours parallel spins. There are 16 couplings, out to 7.4 Å, which take in those of longer bonds. Of the couplings, 5 are too small to tell from none, and taken as none. The fit has no separate term for one bond within that reach, at 7.43 Å, so its coupling is either missing or taken in by others. The fit misses the energies by 0.00 meV per spin, where those energies span 3.2 meV per spin.", "All of one atom's couplings add up to: Ni2 +4.39, Ni1 +4.10 meV.", "This order isn't quite stable in the model, but cooling it in UppASD finds nothing that is lower by a thousandth of its energy.", "In one direction its order has next to no stiffness, since its layers or chains are hardly coupled or since couplings cancel, and a lone layer or chain of such spins never quite orders. So the Monte Carlo's figure is only an estimate: the temperature at which the order spreads across the finite sample that was simulated, or across one of its layers. Whether and where the real crystal orders would depend on its anisotropy and on quantum fluctuations, which are left out.", "The magnons are from linear spin-wave theory without anisotropy, and some spins twist almost freely, at least in one direction, so no stiffness is given for the long waves.", "The remaining notes are on the crystal's structure and ground state.", "The crystal's relaxation began in space group P-1 with 8 atoms in the primitive cell, and ended within 0.03 Å of the higher symmetry of space group P2/m.", "The crystal lies 202 meV per atom above another structure of this formula, one from the Materials Project in space group R-3.", "The magnetic order is undecided, since the lowest states are too close to rank with confidence."]}, "run_times": {"this_property": ["r²SCAN+U+rVV10 single point, 31 runs (spin-polarised): from 4 s (16 atoms, 48 k-points) to 27 s (32 atoms, 24 k-points) on 16 vCPUs, summing to 6.8 min.", "r²SCAN+U+rVV10 single point, 2 runs (8 atoms, 90 k-points, spin-polarised): 20 to 21 s each on 4 vCPUs (Intel Xeon).", "UppASD, classical Heisenberg Monte Carlo temperature scan with the model's ground state and spin waves (2 spins and 22 couplings per cell, supercells of some thousands of spins): 28 s on 16 vCPUs (AMD EPYC).", "Together these used 2.0 vCPU-hours."]}}